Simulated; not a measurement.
{"formula": "CaMg2Ga2N4", "space_group": "Cm", "property": "lattice thermal conductivity", "of": {"temperature_K": 600}, "method": {"name": "the phonons' Boltzmann equation with three-phonon, four-phonon and isotope scattering, and wave-like tunnelling between branches, on forces from r²SCAN", "program": "The DFT code, phono3py 4.13 and FourPhonon 1.3, with our own scripts for the force constants", "known_error": "In our test of r²SCAN near 300 K on 44 crystals that are bonded in three dimensions, it lay typically 13% above single crystals' measured values and 50% above polycrystals', and one in ten was off by a factor of 2."}, "notes": ["The crystal is taken as perfectly ordered, and any mixing of its elements on one kind of site, as in a solid solution, would usually lower the conductivity, and greatly if their masses differ widely.", "The conductivity is a mean over directions, for the perfect lattice as it is at 0 K, whether or not that survives to this temperature.", "The force constants were fitted to the forces in 158 randomly displaced supercells, with Born charges found by perturbation theory with r²SCAN.", "The strongest bonds set the cubic forces' share, which says little of a loosely held atom.", "The carriers' medians are weighted by the heat that each mode carries, and that of the free path needn't be the product of the other two. These medians follow whichever modes still carry the heat, so more scattering can raise them.", "Branches are counted from the lowest at each wavevector.", "The phonons' mesh has 1,050 wavevectors, and a listed mode's share of the heat is that of all its equivalent wavevectors together. The modes nearest Γ also stand for the longer waves that the mesh misses, so their shares, and those of the lowest frequencies, depend on the mesh.", "Tunnelling between branches is in the conductivity, and is left out of the shares of the heat and of the medians.", "An element's sites are numbered in the order in which the structure lists them.", "Wavevectors q are in the reciprocal axes of the conventional cell.", "The remaining notes are on the crystal's structure and ground state.", "The gap in r²SCAN is typically 20 to 30% too narrow, by our tests."], "structure": {"cell": {"a": 11.35, "b": 3.291, "c": 8.157, "beta": 132.48}, "sites": [["Ca", "2a", 0, 0, 0], ["Mg", "2a", 0.2049, 0, 0.8536], ["Mg", "2a", 0.6699, 0, 0.4882], ["Ga", "2a", 0.4126, 0, 0.6173], ["Ga", "2a", 0.8525, 0, 0.2175], ["N", "2a", 0.2808, 0, 0.6911], ["N", "2a", 0.4386, 0, 0.1908], ["N", "2a", 0.6272, 0, 0.9137], ["N", "2a", 0.8484, 0, 0.4473]], "relaxed_in": "r²SCAN", "starting_structure": "a calculated one, made by putting other elements into a structure from the Materials Project or the Crystallography Open Database and relaxing it with the learned potential PET-OMat"}, "values": {"conductivity_W_per_m_K": 4.8, "conductivity_by_axis_W_per_m_K": {"a": 3.5, "b": 6.6, "c": 3.9}, "principal_conductivities_W_per_m_K": [3.5, 4.3, 6.6], "isotopically_pure_conductivity_W_per_m_K": 4.8, "conductivity_in_100_nm_grains_W_per_m_K": 3.8, "conductivity_by_axis_within_one_100_nm_grain_W_per_m_K": {"a": 2.6, "b": 5.5, "c": 3.0}, "frequency_below_which_heat_is_carried_in_100_nm_grains_cm-1": {"50%": 100, "90%": 310}, "percent_of_heat_by_the_lowest_three_branches_in_100_nm_grains": 69, "lattice_thermal_diffusivity_mm2_per_s": 1.6, "isochoric_heat_capacity_MJ_per_m3_K": 3.07, "heat_carriers": {"median_free_path_nm": 19, "median_speed_km_per_s": 3.7, "median_lifetime_ps": 4.5, "percent_of_heat_capacity_that_carries_half_the_heat": 0.86}, "frequency_below_which_heat_is_carried_cm-1": {"50%": 84, "90%": 280}, "percent_of_heat_by_frequency_cm-1": {"0 to 50": 20, "50 to 100": 41, "100 to 150": 18, "150 to 200": 7, "200 to 250": 3, "250 to 300": 4, "300 to 350": 3, "350 to 400": 1, "over 400": 4}, "percent_of_heat_by_branch": {"1": 21, "2": 34, "3": 20, "4": 4, "5": 3, "6": 2, "7 to 27": 16}, "modes_that_carry_the_most_heat": [{"branch": 3, "at": "q = (0, 1/15, 0)", "equivalent_wavevectors": 2, "frequency_cm-1": 54, "speed_km_per_s": 7.7, "lifetime_ps": 15, "percent_of_heat": 2.7}, {"branch": 2, "at": "q = (1/5, 0, −1/7)", "equivalent_wavevectors": 2, "frequency_cm-1": 28, "speed_km_per_s": 4.9, "lifetime_ps": 34, "percent_of_heat": 2.2}, {"branch": 3, "at": "q = (0, 0, 1/7)", "equivalent_wavevectors": 2, "frequency_cm-1": 58, "speed_km_per_s": 7.3, "lifetime_ps": 12, "percent_of_heat": 2.1}, {"branch": 2, "at": "q = (1/5, 1/15, −1/7)", "equivalent_wavevectors": 4, "frequency_cm-1": 41, "speed_km_per_s": 4.6, "lifetime_ps": 18, "percent_of_heat": 1.9}, {"branch": 3, "at": "q = (1/5, 0, 0)", "equivalent_wavevectors": 2, "frequency_cm-1": 58, "speed_km_per_s": 7.0, "lifetime_ps": 11, "percent_of_heat": 1.7}, {"branch": 3, "at": "q = (0, 1/15, 1/7)", "equivalent_wavevectors": 4, "frequency_cm-1": 72, "speed_km_per_s": 6.7, "lifetime_ps": 7.5, "percent_of_heat": 1.7}, {"branch": 2, "at": "q = (0, 1/15, 1/7)", "equivalent_wavevectors": 4, "frequency_cm-1": 49, "speed_km_per_s": 4.6, "lifetime_ps": 15, "percent_of_heat": 1.7}, {"branch": 1, "at": "q = (1/5, 1/15, −1/7)", "equivalent_wavevectors": 4, "frequency_cm-1": 37, "speed_km_per_s": 4.2, "lifetime_ps": 18, "percent_of_heat": 1.6}], "heat_capacity_weighted_anharmonic_linewidth_percent_of_frequency": 3.1, "cubic_forces_at_classical_thermal_displacements_percent_of_harmonic": 23, "four_phonon_percent_of_heat_carrying_phonons_scattering": 10, "tunnelling_percent_of_conductivity": 10}, "ground_state": {"method": "r²SCAN", "program": "dft", "energy_above_hull_meV_per_atom": 14, "magnetic_order": "none"}, "notes_on_the_results": {"notes": ["The direction of the lowest principal value lies 4° from a.", "The conductivity would be 11% higher without four-phonon scattering, and 2% lower in the relaxation-time approximation.", "Our own correction for the longest sound waves, which phono3py's mesh samples poorly, gives 12% of the conductivity.", "The grains' walls are taken to scatter every phonon. The conductivity in grains includes 0.47 W/(m K) of tunnelling, which was calculated again with the walls' scattering added to the modes' widths. The values by axis within one grain include tunnelling.", "Tunnelling isn't calculated again for the mean values without four-phonon scattering and with one isotope of each element, but is held at 0.46 W/(m K).", "By the fitted force constants, the lowest optical mode at Γ is 112 cm⁻¹, moving the atoms mostly along b, with 84% of its kinetic energy on Ca and 12% on Ga; and the lowest mode of the waves that double the cell, at q = (0, 0, 1/2), is 80 cm⁻¹, moving the atoms mostly along b, with 61% of its kinetic energy on Ca and 23% on Ga (22% on Ga1). A mode can be low because its atoms are heavy, so these shares needn't show which atom is held most loosely.", "A separate calculation of its harmonic spectrum, by frozen waves, found no imaginary mode at its own wavevectors."]}, "run_times": {"this_property": ["Drawing of randomly displaced supercells: 2 s on 4 vCPUs (AMD EPYC).", "r²SCAN single point, 148 runs: from 8 s (27 atoms, 8 k-points) to 33 s (45 atoms, 2×2×2 k-mesh) on 4 vCPUs (AMD EPYC), summing to 38 min.", "r²SCAN single point, 14 runs (45 atoms, 12 k-points): 8 to 12 s each on 16 vCPUs (AMD EPYC), summing to 2.1 min.", "r²SCAN DFPT permittivity and Born charges with their ground state (9 atoms, 160 k-points, further k-points of its own for the field's response): 21 s on 16 vCPUs (AMD EPYC).", "phono3py and FourPhonon, phonon Boltzmann transport with three-phonon scattering and randomly sampled four-phonon processes, after a fit of force constants to given forces (9 atoms, 1,050 three-phonon q-points): 5.5 min on 16 vCPUs (AMD EPYC).", "Together these used 4.7 vCPU-hours."]}}